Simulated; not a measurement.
{"material": "amorphous SiO₂/largely crystalline HfO₂ with an oxide layer of 75% Sc and 25% P", "family": "dipole layers between amorphous silica and largely crystalline hafnia", "design": {"dopant": "P", "codopant": "Sc", "share": 75}, "added_cations_1e14_per_cm2": {"P": 1.81, "Sc": 5.44}, "method": "Learned potentials made this structure. NEP89 quenched the two films, and PET-MAD relaxed them, and then, with every mass set to 25 u, melted the middle of the stack at 5000 K, held it at 3200 K for 4.5 ps, cooled it to 1400 K in 9 ps and then to 100 K, and relaxed it. r²SCAN at 500 eV (PAW, Γ point, dipole correction) then relaxed it for up to 12 steps, towards 0.12 eV/Å. Atoms tagged 0 stayed where the potentials put them, and those tagged 2 moved as one body. The undoped stacks' and crystalline oxides' values were calculated beforehand in the DFT code, with the same PAW files. A threshold shift is the vacuum step of a blank, which is the same stack with a layer of HfO₂, less this stack's. In trials with P alone, no chain of bonds joined the silica to the hafnia in 3 of 16 cells. The shift of such a cell is that of two separate faces with the oxide between them, and not of a bonded gate stack.", "check_against_measurements": "This method missed its check: for six elements, differences between mean shifts were 0.32 V off, where 0.25 was allowed and predicting no change gives 0.44. That supports a large change's direction, and not its size. The other quantities are unchecked. No measured shift was compared for P. Measured with Sc alone, in other stacks: −0.05 V for a whole film of its oxide, with fixed charge taken out (Adachi et al., ECS Transactions 11(4), 157, 2007).", "limits": "There is no silicon channel, gate metal or fixed charge, and the layer was put at the interface by hand. The potentials have no explicit long-range electrostatics. PET-MAD's energies favour large dipoles more than r²SCAN's do, so it probably exaggerates differences between layers. The slab's free faces can set its gap. The melt's height is fixed by an assumed volume for each oxide, which the added thickness mostly repeats.", "note": "This is one small glass. Its step scatters from glass to glass by 0.6 to 1.2 V, depending on the layer, so only the mean of many is a prediction. A state's shares are as the DFT code divides it among the atoms, and another division would give other shares.", "zero_of_the_shifts": "The blank only adds HfO₂ to HfO₂, which should shift nothing, yet its vacuum step lies 0.26 ± 0.05 V from that of the stack with no layer, for an unknown cause. So the zero of these shifts is unsure by about that much, and those from the blank were mostly more negative than the measured ones. This layer's mean shift is negative from the blank and positive from the stack with no layer, so the calculation doesn't show which way it moves a threshold.", "threshold_shift_of_all_cells_V": {"mean": -0.219, "standard_error": 0.077, "cells": 128, "mean_from_the_stack_with_no_layer": 0.046}, "r2SCAN": {"vacuum_step_hafnia_less_silica_eV": 0.709, "slab_gap_eV": 3.145, "highest_filled_state_shares": {"O": 0.96, "Si": 0.0, "Hf": 0.04, "P": 0.0, "Sc": 0.0}, "lowest_empty_state_shares": {"O": 0.42, "Si": 0.09, "Hf": 0.01, "P": 0.0, "Sc": 0.48}, "threshold_shift_V": -2.335, "largest_force_left_eV_per_angstrom": 0.097, "dopants": {"P": {"effective_coordination_number": 3.94, "oxygen_bond_angstrom": 1.536, "share_of_its_oxygens_on_Si": 0.38, "share_of_its_oxygens_on_Hf": 0.5}, "Sc": {"effective_coordination_number": 4.54, "oxygen_bond_angstrom": 2.053, "share_of_its_oxygens_on_Si": 0.5, "share_of_its_oxygens_on_Hf": 0.59}}, "Si_O_Si_bridges": 39, "oxygens_on_one_Si": 18, "O_O_bonds": 0}, "structure_from_the_learned_potentials": {"cell_angstrom": [10.5, 10.5, 29.0], "elements": "O Si O O O O O O O O O O O Si Si Si O O Si Si O O O O Si Si O Si Si O Si O Si O O O O Si O Si Si O O O Si O O O O O Si O O O O O O O Si O Si O Si O O Si Si Si Si O O O O Hf O O O Hf O O O Hf O O Hf O O Hf Hf O O Hf O O O O Hf O O O O Hf Hf O Hf O Hf Hf O Hf O O O Hf O O Hf O O Hf O O O Hf Hf O Hf O O O O Hf Hf O O Hf O O O O O Hf O O P O P O O Sc O Sc O O O Sc O O O O O Sc Sc O O Sc", "tags": "1001100011101111001100100000111001101100011111010110100111100001110011001211212221112211222111111221212222212112122211212211211122122112211122211111111111111111111111", "positions_angstrom": [[8.25, 7.371, 12.469], [8.002, 7.991, 6.036], [7.133, 3.147, 7.407], [7.816, 6.509, 9.448], [2.448, 5.325, 10.839], [8.863, 3.274, 5.499], [6.727, 7.056, 5.649], [1.797, 2.548, 8.486], [2.235, 1.71, 15.228], [3.824, 10.464, 16.424], [3.289, 7.86, 9.948], [3.029, 1.208, 6.572], [0.262, 2.149, 13.066], [7.655, 6.683, 13.852], [0.783, 5.052, 11.141], [2.372, 0.773, 16.528], [7.755, 9.486, 5.374], [6.931, 1.698, 5.15], [7.085, 1.941, 11.335], [0.736, 9.55, 13.291], [6.109, 5.636, 7.782], [7.339, 0.576, 7.51], [0.258, 4.003, 10.002], [2.779, 5.827, 8.388], [5.842, 5.8, 6.195], [6.678, 1.872, 8.277], [9.803, 2.257, 7.955], [6.895, 0.259, 5.952], [4.445, 8.933, 9.496], [0.653, 4.573, 12.664], [9.524, 2.82, 16.385], [10.271, 7.116, 8.167], [10.006, 3.238, 6.636], [4.815, 0.018, 13.315], [6.993, 0.339, 11.682], [5.298, 10.439, 5.954], [5.361, 2.035, 11.531], [5.358, 0.328, 11.867], [10.113, 4.796, 7.082], [2.876, 5.554, 6.788], [8.895, 7.682, 8.825], [7.243, 2.138, 9.743], [7.973, 2.905, 12.193], [4.639, 9.995, 10.695], [9.549, 7.626, 11.545], [2.412, 2.372, 11.571], [8.03, 8.326, 7.62], [4.938, 5.713, 10.068], [1.516, 6.285, 6.203], [2.017, 9.009, 14.159], [1.04, 1.54, 11.807], [4.183, 9.732, 8.119], [2.955, 6.818, 13.216], [0.881, 2.665, 5.987], [4.234, 6.1, 6.064], [9.223, 8.502, 10.185], [0.159, 6.598, 17.396], [3.395, 7.326, 15.529], [3.358, 6.249, 9.821], [3.01, 3.944, 6.594], [10.464, 6.344, 6.743], [6.355, 4.455, 5.38], [4.367, 0.51, 7.157], [10.332, 6.33, 10.949], [0.212, 1.462, 10.388], [6.217, 6.455, 9.167], [2.219, 2.569, 6.906], [7.271, 3.165, 5.794], [0.338, 2.57, 9.221], [5.741, 8.004, 9.21], [9.401, 7.14, 5.737], [5.075, 1.674, 8.06], [9.11, 8.433, 18.546], [9.255, 10.075, 23.422], [0.94, 9.88, 19.534], [0.566, 2.172, 20.249], [5.755, 8.611, 22.029], [6.304, 3.507, 16.9], [2.255, 0.834, 21.842], [2.256, 3.359, 22.03], [7.505, 0.868, 23.798], [4.411, 5.618, 14.418], [8.541, 5.31, 14.072], [0.519, 7.338, 20.115], [7.504, 7.493, 22.318], [4.003, 6.119, 23.79], [2.534, 4.944, 18.423], [5.535, 0.238, 15.169], [2.255, 10.076, 23.423], [4.006, 8.927, 23.85], [9.253, 0.828, 21.839], [6.015, 6.019, 19.665], [8.037, 6.324, 17.644], [10.416, 4.773, 19.517], [10.037, 10.11, 14.237], [7.471, 2.015, 20.124], [9.19, 6.383, 19.453], [4.005, 0.869, 23.793], [2.255, 8.609, 22.031], [5.315, 4.513, 18.511], [5.756, 6.085, 21.837], [9.301, 3.168, 19.671], [4.005, 2.244, 22.323], [9.255, 3.354, 22.034], [5.755, 4.828, 23.419], [7.502, 3.678, 23.849], [4.003, 7.495, 22.32], [0.516, 8.738, 18.051], [7.504, 8.927, 23.845], [4.473, 8.964, 17.887], [3.925, 2.173, 20.218], [0.506, 3.676, 23.849], [5.682, 7.354, 18.119], [5.756, 10.077, 23.422], [9.256, 8.606, 22.03], [0.502, 6.117, 23.799], [7.464, 8.29, 17.351], [8.265, 3.866, 16.532], [9.258, 6.078, 21.838], [2.103, 0.854, 19.775], [2.249, 6.083, 21.84], [4.005, 3.678, 23.848], [7.828, 4.734, 19.7], [2.243, 6.373, 19.74], [0.504, 7.489, 22.324], [3.857, 4.058, 13.245], [5.778, 0.937, 19.632], [4.089, 6.959, 20.208], [0.505, 8.925, 23.85], [7.504, 6.12, 23.79], [2.498, 7.755, 18.116], [2.254, 4.827, 23.422], [7.504, 2.241, 22.324], [2.744, 4.707, 15.475], [9.109, 1.589, 15.36], [0.505, 2.241, 22.323], [5.755, 3.361, 22.028], [7.48, 7.28, 20.242], [5.352, 2.058, 18.032], [6.34, 9.823, 18.604], [5.758, 0.835, 21.841], [9.255, 4.826, 23.422], [0.503, 0.866, 23.794], [1.023, 6.872, 14.961], [2.297, 7.492, 14.403], [10.48, 3.744, 15.413], [8.848, 0.05, 15.148], [6.077, 6.46, 13.634], [5.887, 9.09, 16.227], [1.902, 3.392, 14.289], [0.15, 8.329, 12.464], [2.027, 6.073, 16.743], [9.799, 2.342, 17.864], [5.506, 4.86, 15.816], [2.433, 1.736, 17.886], [9.197, 5.842, 16.099], [3.887, 10.203, 19.351], [8.872, 9.804, 16.457], [6.064, 2.056, 15.542], [1.401, 0.032, 12.228], [1.251, 10.124, 16.767], [9.423, 3.629, 13.376], [3.883, 3.551, 11.455], [8.056, 7.409, 15.29], [7.528, 10.421, 14.433], [3.73, 3.276, 18.577]]}, "structure_after_r2SCAN": {"cell_angstrom": [10.5, 10.5, 29.0], "elements": "O Si O O O O O O O O O O O Si Si Si O O Si Si O O O O Si Si O Si Si O Si O Si O O O O Si O Si Si O O O Si O O O O O Si O O O O O O O Si O Si O Si O O Si Si Si Si O O O O Hf O O O Hf O O O Hf O O Hf O O Hf Hf O O Hf O O O O Hf O O O O Hf Hf O Hf O Hf Hf O Hf O O O Hf O O Hf O O Hf O O O Hf Hf O Hf O O O O Hf Hf O O Hf O O O O O Hf O O P O P O O Sc O Sc O O O Sc O O O O O Sc Sc O O Sc", "tags": "1001100011101111001100100000111001101100011111010110100111100001110011001211212221112211222111111221212222212112122211212211211122122112211122211111111111111111111111", "positions_angstrom": [[8.334, 7.314, 12.405], [8.002, 7.991, 6.036], [7.133, 3.147, 7.407], [7.824, 6.504, 9.436], [2.481, 5.259, 10.801], [8.863, 3.274, 5.499], [6.727, 7.056, 5.649], [1.797, 2.548, 8.486], [2.364, 1.567, 15.18], [4.038, 10.348, 16.34], [3.302, 7.84, 9.941], [3.029, 1.208, 6.572], [0.381, 2.07, 13.005], [7.802, 6.626, 13.813], [0.822, 5.005, 11.132], [2.59, 0.649, 16.487], [7.755, 9.486, 5.374], [6.931, 1.698, 5.15], [7.149, 1.892, 11.317], [0.88, 9.487, 13.265], [6.109, 5.636, 7.782], [7.339, 0.576, 7.51], [0.253, 3.961, 10.003], [2.779, 5.827, 8.388], [5.842, 5.8, 6.195], [6.678, 1.872, 8.277], [9.803, 2.257, 7.955], [6.895, 0.259, 5.952], [4.45, 8.92, 9.49], [0.722, 4.507, 12.636], [9.756, 2.786, 16.303], [10.271, 7.116, 8.167], [10.006, 3.238, 6.636], [4.943, -0.074, 13.29], [7.06, 0.277, 11.576], [5.298, 10.439, 5.954], [5.431, 1.98, 11.537], [5.435, 0.275, 11.841], [10.113, 4.796, 7.082], [2.876, 5.554, 6.788], [8.895, 7.682, 8.825], [7.248, 2.167, 9.726], [8.073, 2.826, 12.164], [4.671, 9.981, 10.669], [9.637, 7.599, 11.516], [2.489, 2.298, 11.444], [8.03, 8.326, 7.62], [4.957, 5.7, 10.057], [1.516, 6.285, 6.203], [2.148, 8.883, 14.102], [1.139, 1.453, 11.749], [4.183, 9.732, 8.119], [3.02, 6.685, 13.134], [0.881, 2.665, 5.987], [4.234, 6.1, 6.064], [9.266, 8.489, 10.171], [0.43, 6.376, 17.417], [3.555, 7.196, 15.424], [3.37, 6.228, 9.826], [3.01, 3.944, 6.594], [10.464, 6.344, 6.743], [6.355, 4.455, 5.38], [4.367, 0.51, 7.157], [10.422, 6.314, 10.898], [0.26, 1.386, 10.351], [6.225, 6.451, 9.169], [2.219, 2.569, 6.906], [7.271, 3.165, 5.794], [0.344, 2.536, 9.227], [5.744, 7.995, 9.178], [9.401, 7.14, 5.737], [5.075, 1.674, 8.06], [9.456, 8.34, 18.432], [9.596, 9.91, 23.36], [1.277, 9.761, 19.587], [0.913, 2.033, 20.175], [6.096, 8.447, 21.966], [6.574, 3.424, 16.809], [2.596, 0.67, 21.78], [2.597, 3.195, 21.968], [7.847, 0.704, 23.736], [4.565, 5.512, 14.361], [8.676, 5.245, 13.988], [0.862, 7.22, 20.028], [7.846, 7.328, 22.256], [4.345, 5.955, 23.727], [2.867, 4.77, 18.332], [5.746, 0.148, 15.118], [2.597, 9.912, 23.361], [4.348, 8.763, 23.787], [9.594, 0.664, 21.777], [6.316, 5.92, 19.589], [8.319, 6.259, 17.549], [10.829, 4.657, 19.588], [10.233, 10.07, 14.246], [7.819, 1.878, 20.06], [9.532, 6.226, 19.355], [4.347, 0.704, 23.731], [2.597, 8.445, 21.969], [5.654, 4.394, 18.434], [6.097, 5.921, 21.775], [9.656, 3.058, 19.637], [4.346, 2.08, 22.26], [9.596, 3.19, 21.971], [6.097, 4.664, 23.356], [7.843, 3.514, 23.786], [4.345, 7.331, 22.258], [0.883, 8.59, 18.146], [7.845, 8.762, 23.783], [4.735, 8.84, 17.82], [4.271, 2.042, 20.143], [0.848, 3.511, 23.786], [5.959, 7.261, 18.067], [6.097, 9.913, 23.36], [9.598, 8.442, 21.968], [0.844, 5.952, 23.736], [7.735, 8.252, 17.342], [8.502, 3.829, 16.39], [9.6, 5.914, 21.775], [2.442, 0.74, 19.731], [2.591, 5.919, 21.777], [4.347, 3.514, 23.786], [8.216, 4.586, 19.547], [2.532, 6.14, 19.702], [0.846, 7.325, 22.261], [3.979, 3.984, 13.144], [6.136, 0.816, 19.579], [4.394, 6.728, 20.141], [0.847, 8.761, 23.788], [7.846, 5.955, 23.728], [2.821, 7.573, 18.064], [2.596, 4.663, 23.359], [7.845, 2.077, 22.262], [2.925, 4.584, 15.398], [9.279, 1.592, 15.251], [0.847, 2.076, 22.26], [6.096, 3.197, 21.966], [7.822, 7.13, 20.146], [5.706, 1.928, 17.959], [6.669, 9.693, 18.572], [6.099, 0.671, 21.779], [9.597, 4.662, 23.36], [0.844, 0.702, 23.732], [1.154, 6.76, 14.948], [2.412, 7.36, 14.342], [10.712, 3.693, 15.322], [8.996, 0.046, 15.074], [6.216, 6.404, 13.611], [6.135, 9.021, 16.187], [2.054, 3.269, 14.251], [0.232, 8.301, 12.432], [2.267, 5.916, 16.725], [10.073, 2.326, 17.77], [5.652, 4.711, 15.727], [2.738, 1.624, 17.819], [9.464, 5.831, 16.004], [4.204, 10.074, 19.278], [8.936, 9.873, 16.408], [6.258, 1.974, 15.455], [1.542, -0.046, 12.174], [1.502, 9.988, 16.802], [9.522, 3.522, 13.385], [3.949, 3.496, 11.369], [8.278, 7.373, 15.201], [7.721, 10.41, 14.281], [4.07, 3.121, 18.497]]}, "run_times": ["melt and quench of 2 cells with the learned potential PET-MAD, 64 runs (166 atoms): 2,189 to 5,757 s each on 4 vCPUs (AMD EPYC, Intel Xeon).", "r²SCAN relaxation, 128 runs (166 atoms): 149 to 872 s each on 16 vCPUs (AMD EPYC, Intel Xeon).", "HSE06 single point, 4 runs (166 atoms): 520 to 951 s each on 16 vCPUs (AMD EPYC, Intel Xeon)."]}